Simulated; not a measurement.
{"formula": "MgCdPo2", "space_group": "R3m", "property": "a calculation that gave no result", "of": {"calculation": "an absorption spectrum with spin–orbit coupling", "settings": {"gap": "HSE06", "wavelength": 589, "thickness": 500}}, "method": {"name": "an absorption spectrum with spin–orbit coupling, for the crystal as relaxed in r²SCAN+rVV10", "program": "dft"}, "notes": ["The remaining notes are on the crystal's structure and ground state.", "Nearly all the compounds of Po from which the hull is built are copies of like elements' compounds, so a missing competing phase is likelier than usual.", "The ground state's two gaps alone don't show whether spin–orbit coupling has inverted the bands.", "Without spin–orbit coupling, the gap in r²SCAN+rVV10 of a compound of Pb, Bi or Po can be far wider than the real one, as it is in PbTe and Bi₂Te₃.", "With spin–orbit coupling a gap in r²SCAN+rVV10 is usually too narrow, unless the bands are inverted, so it needn't be nearer the real one than the gap without."], "structure": {"cell": {"a": 4.719, "c": 23.04}, "sites": [["Mg", "3a", 0, 0, 0], ["Cd", "3a", 0, 0, 0.4985], ["Po", "3a", 0, 0, 0.3724], ["Po", "3a", 0, 0, 0.8753]], "relaxed_in": "r²SCAN+rVV10", "starting_structure": "a calculated one, made by putting other elements into a structure from the Materials Project or the Crystallography Open Database, with its cell estimated from like compounds, by learned potentials and a fit to DFT's volumes"}, "ground_state": {"method": "r²SCAN+rVV10", "program": "dft", "energy_above_hull_meV_per_atom": 4, "magnetic_order": "none"}, "notes_on_the_results": {"notes": ["With spin–orbit coupling r²SCAN's bands have no gap, against 0.68 eV without it, and a metal's spectrum with the coupling hasn't been set up here."]}, "run_times": {"this_calculation": ["r²SCAN single point, 2 runs (4 atoms): 9 s (64 k-points) and 11 s (256 k-points) on 4 vCPUs (Intel Xeon).", "r²SCAN single point with band energies, 2 runs (4 atoms, 196 k-points): 10 s (bands at 3 k-points) and 30 s (bands at 98 k-points) on 4 vCPUs (Intel Xeon).", "r²SCAN+SOC single point with band energies (4 atoms, 108 k-points, with a search for the band edges over many further k-points): 52 s on 16 vCPUs (Intel Xeon).", "Together these used 18 vCPU-minutes."]}}